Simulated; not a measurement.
{"material": "amorphous Sn₆₀In₄₀ oxide", "family": "amorphous oxide semiconductors", "design": {"base": "Sn", "second": "In", "second_percent": 40, "third": null, "third_percent": 0, "fourth": null, "fourth_percent": 0}, "nominal_atomic_percent": {"In": 14.29, "O": 64.29, "Sn": 21.43}, "method": "One cell of this glass, which learned potentials quenched from the melt and DFT then relaxed. One cell's values scatter about the glass's. Springs kept the hot anions from pairing. So fast a quench leaves more disorder than a real glass has, and the composition may really crystallise or unmix. VASP then calculated the cells in r²SCAN+rVV10 at one k-point, without spin. A cell counts as relaxed if no force is over 0.15 eV/Å. A learned potential proposes how the ions follow a strain or a field, and directions in which it slides are pinned. That can leave one cell's modulus a fifth too high. The moduli are Voigt's averages, an upper bound. Neighbours are counted within 1.32 times the cation's usual distance to its three nearest anions, and their means are over the cations. The mean bond length averages each kind of bond's median. The formation energy is from the elements' crystals and molecules, whose runs had their own cutoff and k-meshes, with no correction. The electrons' responses are plain r²SCAN's. ε∞ is from our DFT code, by perturbation theory on a 3×3×3 mesh, with the cells as VASP had relaxed them. The ions' part of κ is VASP's, with Born charges from a finite field at one k-point. The spectrum is VASP's, of independent electrons on a 3×3×3 mesh, with the empty bands raised by HSE06's shift. Tauc's line is fitted where α is 30,000 to 200,000 per cm, and no gap is given where it ends well below the cells' lowest transitions. The index is at 633 nm, from our DFT code's ε∞, with that spectrum's dispersion.", "check_against_measurements": {"summary": "Against measurements on dense films and bulk glasses of oxides and oxynitrides, this method's mean error, and its root-mean-square error in a change, were: density 1% low and 5% (45 cases); Young's modulus 18% low and 21% (29 cases); index 1% high and 3% (34 cases); dielectric constant κ 3% low and 37% (76 cases); Tauc gap 13% low and 23% (31 cases, and 1 with no value). Over amorphous materials of all sorts, they were 1% high and 2% for 50 bond lengths, and 1% high and 13% for 53 coordination numbers. No formation energy or thermal conductivity was compared. Those cases had ε∞ from VASP's finite field at one k-point, so the index and κ with our DFT code's ε∞ haven't been compared with measurements.", "properties": {"density": {"bar": "met", "least_change_taken_as_resolved": "12%"}, "Young's modulus": {"bar": "missed, with an error in a change of 21% (23% among films), against a bar of 11% and 64% for predicting no change", "least_change_taken_as_resolved": "26%"}, "refractive index": {"bar": "missed, with an error in a change of 4.1% among films, against a bar of 3.5% and 19% for predicting no change", "least_change_taken_as_resolved": "7%"}, "dielectric constant κ": {"bar": "missed, with an error in a change of 37% (45% among films), against a bar of 15% and 90% for predicting no change", "least_change_taken_as_resolved": "57%"}, "mean bond length": {"bar": "missed, with an error in a change of 2.7% among films, against a bar of 2% and 22% for predicting no change", "least_change_taken_as_resolved": "4%"}, "mean coordination number": {"bar": "missed, with an error in a change of 13% (15% among films), against a bar of 10% and 69% for predicting no change", "least_change_taken_as_resolved": "17%"}}}, "atoms_in_the_cell": {"In": 14, "O": 63, "Sn": 21}, "density_g_per_cm3": 6.686, "youngs_modulus_gpa": 118.139, "mean_coordination": 5.886, "mean_bond_length_angstrom": 2.108, "formation_energy_ev_per_atom": -1.756, "static_dielectric_constant": 15.512, "refractive_index": 2.173, "bulk_modulus_gpa": 108.181, "shear_modulus_gpa": 44.818, "electronic_dielectric_constant": 4.419, "hse06_gap_between_levels_at_gamma_ev": 2.015, "failures": [], "structure_from_the_learned_potential": {"cubic_cell_side_angstrom": 10.841, "positions_angstrom": {"In": [[10.687, 6.253, 10.347], [7.405, 5.106, 9.708], [8.904, 7.341, 4.235], [0.974, 1.508, 0.805], [0.752, 8.32, 6.152], [8.449, 8.012, 8.468], [4.838, 2.897, 8.555], [6.394, 6.02, 6.559], [2.588, 0.751, 6.178], [9.792, 10.821, 7.532], [6.529, 0.098, 5.971], [6.351, 6.039, 2.311], [10.502, 2.417, 5.414], [5.127, 7.882, 9.72]], "O": [[10.544, 0.865, 4.028], [5.623, 4.053, 10.184], [1.731, 2.505, 5.199], [3.2, 2.08, 7.616], [1.766, 6.008, 9.794], [3.701, 7.393, 8.208], [6.288, 2.213, 5.577], [9.143, 3.926, 6.053], [4.572, 7.002, 3.019], [5.172, 10.345, 4.291], [7.249, 8.927, 10.217], [0.016, 3.679, 3.531], [7.245, 1.346, 10.823], [0.869, 4.199, 7.536], [5.775, 1.351, 2.388], [10.732, 6.359, 4.775], [9.058, 0.463, 9.402], [3.717, 5.135, 6.513], [7.462, 9.829, 7.579], [7.464, 6.522, 0.57], [1.797, 8.32, 2.861], [7.789, 10.589, 4.191], [10.069, 8.859, 7.513], [8.428, 6.717, 6.256], [8.51, 3.389, 8.786], [0.764, 6.691, 7.383], [5.04, 10.012, 9.411], [2.065, 9.719, 6.984], [10.565, 5.303, 1.397], [2.335, 5.344, 3.839], [4.505, 1.693, 10.471], [6.419, 1.489, 8.088], [8.181, 5.451, 3.274], [2.313, 3.407, 1.432], [9.786, 8.078, 10.316], [6.627, 6.819, 8.579], [8.096, 3.815, 0.568], [0.184, 2.826, 10.093], [1.861, 0.838, 9.817], [8.027, 10.188, 1.617], [7.279, 7.964, 2.886], [4.741, 9.638, 1.788], [2.115, 6.353, 1.428], [3.081, 8.824, 10.731], [6.337, 4.229, 7.557], [2.402, 10.757, 4.2], [3.051, 3.993, 9.276], [0.523, 1.329, 7.195], [8.746, 1.29, 6.313], [10.405, 9.081, 4.674], [5.703, 5.031, 4.596], [2.686, 7.675, 5.407], [5.607, 4.049, 2.107], [5.298, 7.563, 5.749], [3.922, 2.47, 3.782], [4.488, 6.472, 0.376], [9.954, 7.755, 2.383], [4.56, 10.557, 6.696], [8.027, 2.594, 3.262], [9.3, 5.913, 8.757], [2.694, 0.492, 1.52], [10.752, 10.63, 1.69], [9.811, 2.121, 1.42]], "Sn": [[3.959, 0.531, 3.054], [2.423, 5.66, 7.902], [9.042, 2.274, 10.321], [2.087, 3.418, 3.5], [5.978, 3.079, 3.849], [8.511, 8.248, 0.975], [0.739, 9.98, 3.353], [10.096, 5.475, 6.862], [3.52, 10.772, 10.516], [9.224, 4.039, 2.32], [0.717, 6.46, 2.893], [7.668, 2.809, 7.05], [6.96, 10.777, 9.341], [3.001, 4.985, 0.236], [5.931, 2.619, 0.724], [1.481, 2.512, 8.565], [3.841, 8.727, 6.692], [3.422, 7.931, 1.641], [6.463, 9.786, 2.89], [3.934, 6.204, 4.791], [8.993, 0.747, 2.798]]}}, "structure_relaxed_by_dft": {"cubic_cell_side_angstrom": 10.826, "positions_angstrom": {"In": [[10.673, 6.231, 10.324], [7.395, 5.096, 9.699], [8.885, 7.357, 4.236], [0.978, 1.521, 0.811], [0.77, 8.333, 6.162], [8.448, 7.989, 8.448], [4.829, 2.888, 8.534], [6.388, 6.008, 6.548], [2.595, 0.751, 6.167], [9.784, 10.805, 7.522], [6.532, 0.087, 5.952], [6.337, 6.037, 2.303], [10.484, 2.416, 5.41], [5.158, 7.86, 9.711]], "O": [[10.529, 0.864, 4.019], [5.601, 4.053, 10.171], [1.731, 2.493, 5.19], [3.193, 2.08, 7.601], [1.777, 6.009, 9.784], [3.716, 7.378, 8.21], [6.276, 2.199, 5.566], [9.121, 3.922, 6.052], [4.559, 7.001, 3.014], [5.158, 10.294, 4.273], [7.22, 8.911, 10.218], [0.012, 3.67, 3.529], [7.231, 1.339, 10.809], [0.871, 4.197, 7.511], [5.775, 1.33, 2.387], [10.702, 6.331, 4.772], [9.043, 0.456, 9.388], [3.716, 5.129, 6.504], [7.444, 9.793, 7.567], [7.465, 6.509, 0.564], [1.792, 8.302, 2.859], [7.786, 10.565, 4.176], [10.067, 8.846, 7.508], [8.413, 6.72, 6.251], [8.485, 3.373, 8.779], [0.771, 6.69, 7.371], [5.015, 9.985, 9.379], [2.078, 9.722, 7.013], [10.543, 5.296, 1.397], [2.329, 5.337, 3.854], [4.503, 1.677, 10.462], [6.41, 1.483, 8.081], [8.159, 5.456, 3.281], [2.297, 3.399, 1.431], [9.779, 8.064, 10.294], [6.629, 6.798, 8.563], [8.068, 3.804, 0.577], [0.173, 2.84, 10.077], [1.855, 0.847, 9.805], [8.031, 10.184, 1.599], [7.259, 7.964, 2.873], [4.738, 9.621, 1.749], [2.128, 6.322, 1.437], [3.028, 8.814, 10.719], [6.32, 4.218, 7.54], [2.398, 10.727, 4.197], [3.042, 3.976, 9.27], [0.514, 1.336, 7.187], [8.728, 1.28, 6.299], [10.387, 9.064, 4.675], [5.685, 5.027, 4.592], [2.691, 7.683, 5.413], [5.578, 4.044, 2.103], [5.303, 7.565, 5.752], [3.919, 2.461, 3.773], [4.495, 6.468, 0.378], [9.945, 7.752, 2.38], [4.565, 10.563, 6.678], [8.006, 2.596, 3.263], [9.296, 5.886, 8.732], [2.69, 0.499, 1.526], [10.743, 10.61, 1.674], [9.798, 2.121, 1.42]], "Sn": [[3.953, 0.522, 3.055], [2.423, 5.657, 7.89], [9.027, 2.263, 10.311], [2.083, 3.414, 3.5], [5.957, 3.084, 3.852], [8.507, 8.24, 0.971], [0.731, 9.962, 3.341], [10.09, 5.479, 6.826], [3.504, 10.747, 10.498], [9.202, 4.043, 2.325], [0.714, 6.451, 2.892], [7.653, 2.8, 7.038], [6.94, 10.753, 9.328], [3.018, 4.973, 0.235], [5.924, 2.615, 0.724], [1.474, 2.514, 8.552], [3.855, 8.728, 6.707], [3.41, 7.923, 1.631], [6.456, 9.795, 2.856], [3.93, 6.213, 4.788], [8.978, 0.759, 2.792]]}}, "run_times": ["melt and quench on the learned potential PET-MAD-S 1.6, 6 runs (98 atoms): 6,487 to 17,999 s each on 4 vCPUs (AMD EPYC).", "r²SCAN response to a field in our DFT code, 4 runs (98 atoms): 29 to 35 s each on one H100."]}